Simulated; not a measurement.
{"formula": "TiZn2In", "space_group": "P4/mmm", "property": "orbital make-up of the electronic states", "method": {"name": "r²SCAN, with Löwdin's projections of the states", "program": "our DFT code", "known_error": "In our tests on 61 crystals, our DFT code and VASP agreed within 0.05 eV on a centre and 1 point on a share nine times in ten, but another choice of orbitals often changes a share by 10 to 60% of itself, and typically moves a centre by 0.1 eV, or by 0.3 for an early metal's d and 0.7 for a metal's p."}, "notes": ["Our DFT code projects the states on free atoms' orbitals, made orthogonal by Löwdin's method, and our own script averages over energy, so counts and shares are approximate.", "A shell's centre is the mean energy of the middle 80% of its filled states, over all its element's atoms, and its marks are the means around their 10% and 90% points. Its count includes its share of the bonds, so a formally empty shell has one too.", "In our tests against measurement (in arXiv:1505.05245 and arXiv:2007.11150), r²SCAN put the d states of Zn and Cd 1.6 to 3.2 eV too high.", "Energies are from the Fermi level, and states are counted down to −17 eV. A shell may have gaps between its marks, so its centre is a mean and needn't be a level. Weight in a distant band can pull a mark far out, and the centre too.", "Densities of states are of both spins, and are converged to about 5%, except beside narrow peaks and in dips. Those at the Fermi level are averaged over about 0.1 eV, so beside a steep edge they take in its tail.", "The rest of the states lies in shells that aren't named, such as most elements' outer s, or in no orbital, as between the atoms. Most metals' empty p shells aren't projected on, so their neighbours' counts and shares take in part of that weight.", "These states are calculated without spin–orbit coupling, which would split In 5p."], "values": {"filled_shells": {"Ti 3d": {"electrons_per_atom": 3.3, "centre_eV": -1.3, "lower_mark_eV": -4.5, "upper_mark_eV": -0.3}, "Zn 3d": {"electrons_per_atom": 9.9, "centre_eV": -7.41, "lower_mark_eV": -7.7, "upper_mark_eV": -7.1}, "In 5s": {"electrons_per_atom": 1.4, "centre_eV": -6.2, "lower_mark_eV": -9.0, "upper_mark_eV": -2.6}, "In 5p": {"electrons_per_atom": 3.0, "centre_eV": -3.37, "lower_mark_eV": -7.4, "upper_mark_eV": -0.8}}, "states_at_the_fermi_level_per_eV_per_atom": 0.42, "mean_states_per_eV_per_atom_in_ranges_from_the_fermi_level": {"−1.5 to 0 eV": 0.61, "−0.3 to 0 eV": 0.43, "0 to 0.3 eV": 0.36, "0 to 1.5 eV": 0.46}, "shares_at_the_fermi_level_percent": {"Ti 3d": 76, "In 5p": 9, "Zn 3d": 1, "the rest": 14}, "states_at_the_fermi_level_per_eV_per_atom_of_its_element": {"Ti 3d": 1.26, "Zn 3d": 0.01, "In 5s": 0.006, "In 5p": 0.15}}, "structure": {"cell": {"a": 4.043, "c": 4.03}, "sites": [["Ti", "1a", 0, 0, 0], ["Zn", "2e", 0, 0.5, 0.5], ["In", "1c", 0.5, 0.5, 0]], "relaxed_in": "r²SCAN", "starting_structure": "a calculated one from the Open Quantum Materials Database"}, "ground_state": {"method": "r²SCAN", "program": "our DFT code", "energy_above_hull_meV_per_atom": 0, "magnetic_order": "none"}, "notes_on_the_results": {"notes": ["Within 1.5 eV of the Fermi level the density of states, per eV and atom and averaged over about 0.1 eV, is highest (1.39) at the upper end of that range. Within 1.5 eV of the Fermi level it is lowest (0.24) at +0.90 eV."]}, "run_times": {"this_property": ["Our DFT code, r²SCAN single point with density of states (4 atoms, 9×9×9 k-mesh, 16×16×16 k-mesh for the density of states): 21 s on 4 vCPUs (AMD EPYC)."]}}